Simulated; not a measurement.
{"formula": "YbBi2O4Br", "space_group": "P4/mmm", "property": "altermagnetism and spin splitting", "method": {"name": "r²SCAN", "program": "dft", "known_error": "Its classing of a given order agreed with a second analysis for all 137 antiferromagnets in our tests, so it is as sure as the calculated order and structure."}, "notes": ["In the calculated order, spins are opposed in half of the Yb–Yb pairs at 3.85 Å and in all at 5.45 Å. The real crystal's pattern can be another.", "The values leave out spin–orbit coupling.", "The remaining notes are on the crystal's structure and ground state.", "r²SCAN binds trivalent Yb too weakly, by about 0.6 eV for each Yb atom beyond its usual error, and divalent YbCl₂ by 0.4, in our tests against measurement. It also puts Yb's filled 4f levels too high, which narrows the gap of a compound of divalent Yb or closes it.", "Beside the open 4f shell of trivalent Ce, Eu or Yb, the gap in r²SCAN usually opens at the 4f levels, and was 4 to 8 times too narrow in our tests on five oxides.", "r²SCAN can choose the wrong magnetic order, or give one to a crystal that really has none."], "structure": {"cell": {"a": 3.853, "c": 9.241}, "sites": [["Yb", "1a", 0, 0, 0], ["Bi", "2h", 0.5, 0.5, 0.2667], ["O", "4i", 0, 0.5, 0.1462], ["Br", "1b", 0, 0, 0.5]], "relaxed_in": "r²SCAN", "starting_structure": "a measured one from the Crystallography Open Database"}, "values": {"is_altermagnet": false, "largest_spin_moment_within_a_sphere_μB": 0.9}, "ground_state": {"method": "r²SCAN", "program": "dft", "energy_above_hull_meV_per_atom": 0, "magnetic_order": "antiferromagnetic"}, "notes_on_the_results": {"notes": ["It isn't an altermagnet, since a translation takes one spin's atoms to the other's, which makes the two spins' bands the same at every k-point. None of the orders that were searched is one."]}}